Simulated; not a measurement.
{"formula": "Ca5PdAg2", "space_group": "Pbam", "property": "plasma frequency and Fermi velocity", "method": {"name": "r²SCAN", "program": "The DFT code and BoltzTraP2 26.3.1", "known_error": "In our tests on 28 metals, its plasma frequencies missed the measured ones by 13% in the median and were mostly too high, most of all in the magnets Fe and FeSn, at 1.7 and 2.6 times the measured."}, "notes": ["BoltzTraP2 interpolated the bands from 565 irreducible k-points. The sums over the Fermi surface are at 300 K, without spin–orbit coupling. The plasma frequency is Drude's, unscreened. All electrons are taken to have one mean free path λ, which isn't calculated. Correlations that make electrons heavier are left out."], "values": {"plasma_frequency_eV": 3.14, "rms_fermi_velocity_1e5_m_per_s": 4.51, "resistivity_times_mean_free_path_1e-16_ohm_m2": 23.6, "lowest_plasma_frequency_eV": 2.54, "highest_plasma_frequency_eV": 3.42, "resistivity_times_mean_free_path_along_best_axis_1e-16_ohm_m2": 20.3, "resistivity_times_mean_free_path_along_worst_axis_1e-16_ohm_m2": 33.8}, "structure": {"cell": {"a": 7.936, "b": 12.646, "c": 4.602}, "sites": [["Ca", "2a", 0, 0, 0], ["Ca", "4g", 0.1558, 0.2979, 0], ["Ca", "4h", 0.1783, 0.5838, 0.5], ["Pd", "2c", 0, 0.5, 0], ["Ag", "4h", 0.0572, 0.8325, 0.5]], "relaxed_in": "r²SCAN", "starting_structure": "a calculated one from the Alexandria database"}, "ground_state": {"method": "r²SCAN", "program": "dft", "energy_above_hull_meV_per_atom": 35, "magnetic_order": "none"}, "notes_on_the_results": {"notes": ["The plasma frequency is 3.42 eV along c, 3.37 along b and 2.54 along a, with a root mean square of 3.14. On their own k-mesh, these sums have 0.54 states per eV and atom at the Fermi level.", "The resistivity times λ is 20.3 × 10⁻¹⁶ Ω m² along c, 20.7 along b and 33.8 along a, with a harmonic mean of 23.6."]}, "run_times": {"this_property": ["r²SCAN single point with band energies, 7 runs (16 atoms, 120 k-points): from 20 s (bands at 40 k-points) to 54 s (bands at 565 k-points) on 16 vCPUs (AMD EPYC), summing to 3.5 min.", "BoltzTraP2, band interpolation and Boltzmann transport, 4 runs (16 atoms, 10 bands): from 2 s (40 irreducible k-points) to 4 s (565 irreducible k-points) on 4 vCPUs (AMD EPYC), summing to 12 s.", "Together these used 56 vCPU-minutes."]}}